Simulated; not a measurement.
{"subject": "Diffusion of one W adatom on Cu(111) with Mg in a quarter of its top layer", "series": ["Adatoms on Cu(111) with Mg in a quarter of its top layer, in which the adatom changes", "W adatoms on Cu(111), with a solute in a quarter of its top layer, in which the solute changes"], "substrate": "The cell has Cu₆₀Mg₄ and one adatom, in 10.07 × 10.07 Å at 60°, and is 21.7 Å high. It was cut from the fcc crystal (a = 3.561 Å in r²SCAN+rVV10), with close-packed rows along x, and its lowest 32 atoms are held. The added element's arrangement is a chosen model, p(2×2), and wasn't compared with others, such as mixed, clustered or misfitted ones. The clean slab was relaxed in each semilocal method, also from one random shake, which found nothing lower by over 0.02 eV. No other reconstruction was tried, whatever the real face does.", "method": {"r²SCAN+rVV10": "Plane-wave PAW in our DFT code, with a cutoff of 450 eV (the middle of a smooth one), 3 × 3 k-points centred on Γ, Gaussian smearing of 0.15 eV extrapolated to zero, and a dipole correction. Spin is collinear, with a free moment. Each site and saddle is converged to 0.03 eV/Å on DFT's own forces, and each saddle's DFT curvature along its path is negative or nearly zero, unless a doubt says otherwise. Forces had an SCF tolerance of 1e-6 eV an atom, which is looser than the default. Each energy had the default, and the program's search for lower electronic states.", "PBEsol": "Converged in the same way at its own lattice constant (+0.1%), with a cutoff of 420 eV. Its points began at r²SCAN+rVV10's, and it had no search of its own for other sites or paths.", "RPBE": "Converged in the same way at its own lattice constant (+3.2%), with a cutoff of 420 eV. Its points began at r²SCAN+rVV10's, and it had no search of its own for other sites or paths.", "search": "The learned potential PET-MAD-S v1.6.0 and then PET-OMat-S v1.0.0, corrected to this case's 34 r²SCAN+rVV10 points, proposed the structures. From 10 unlike places it found 2 sites and traced 1 path between sites, and 5 exchanges with one surface atom, of which DFT followed the lowest if it came within about 0.6 eV of the hops. Every energy here is DFT's, but which sites a saddle joins, and the stability of each point in other directions, rest on that corrected potential.", "left_out": "The energies have no zero-point or thermal part, and no spin–orbit coupling. The cell is neutral, and the surface has no defects but those named."}, "known_errors": ["No measurement on a strained, capped, alloyed or partly covered metal was compared. Against 87 measured barriers on flat faces, mostly of metals, r²SCAN+rVV10's median error is 26% (0.08 eV), more often too high than too low, which misses our mark of 20%. Between cases that share an adatom or a substrate and differ by over 0.1 eV, it has the right order in 169 of 186 pairs, with a mean error of 47% of the mean difference. The measurements have errors too, and those of different laboratories sometimes differ severalfold. On the 67 that all three have, the median errors are 25% in r²SCAN+rVV10, 26% in PBEsol and 19% in RPBE.", "Against 26 measured adsorption energies of metal atoms, nearly all on metals, r²SCAN+rVV10's median error is 26% (0.53 eV; always guessing the measured median gives 15%), and it binds too strongly in 21. That misses our mark of 10%.", "A harder search from other starts, begun on another potential, was made for 24 random cases of this sort. It changed none of 31 barriers by over 0.03 eV, and 2 more had a value in only one of the searches. Rearranged structures are only met by chance, and it met one over 0.1 eV below the usual search's lowest in 1 of those cases. In one its lowest site was 1.6 eV (20%) higher.", "In 15 random cases on flat metals, two more layers with a finer k-mesh and more vacuum changed barriers by a mean of 0.01 eV (2% of their mean size) and at most 0.03 eV, and adsorption energies by a mean of 0.04 eV (1% or less of their mean size) and at most 0.14 eV. In 1 case the larger cell gave no barrier. In one more the two cells' lowest sites were unlike structures, 2.8 eV apart.", "In 11 random cases on flat metals, a wider cell changed barriers by a mean of 0.01 eV (3% of their mean size) and at most 0.07 eV, and adsorption energies by a mean of 0.04 eV (1% of their mean size) and at most 0.11 eV. In one more the two cells' lowest sites were unlike structures, 1.1 eV apart."], "meanings": "An adsorption energy is from the clean slab and the free atom, and is negative where the atom binds. A barrier for hopping is the highest saddle on the lowest route that was found from the adatom's lowest site to a copy of it, less that site's energy. A structure counts as rearranged, and not as a site, if an atom of the slab has left its place, or if the adatom lies over 2 Å below where it would touch the slab from above (by covalent radii). In an exchange the adatom takes a surface atom's place, and that atom becomes the adatom. Its barrier also counts from the lowest site.", "energies_eV": {"barrier for hopping, in the easiest direction": {"r²SCAN+rVV10": 0.871, "PBEsol": 0.945, "RPBE": 0.774}, "barrier for exchange with a surface atom": {"r²SCAN+rVV10": 0.838, "PBEsol": 0.752, "RPBE": 0.516}, "adsorption energy": {"r²SCAN+rVV10": -3.625, "PBEsol": -4.175, "RPBE": -3.186}, "energy after an exchange, from the adatom's lowest site": {"r²SCAN+rVV10": -1.547}}, "agreement_between_methods": ["The barrier for hopping spans 0.171 eV among these 3 methods, or 20% of their mean size.", "The adsorption energy spans 0.989 eV among these 3 methods, or 27% of their mean size.", "Of the easiest hop and exchange, exchange is lower in r²SCAN+rVV10, PBEsol and RPBE.", "They agree on the sign of each energy that more than one of them gives."], "second_code": "r²SCAN+rVV10 single points in VASP, on our DFT code's structures in that functional, at 600 eV and with its own PAW datasets, put the barrier for hopping in the easiest direction at 0.866 eV. That is -0.005 eV (-1%) from our DFT code's, and VASP's largest force on a free atom is 0.02 eV/Å.", "rates_per_second": {"about": "At 25, 100, 250 and 400 °C, for crossing one copy of that saddle from the site that its barrier counts from, by transition-state theory with no tunnelling or recrossing. Every method takes r²SCAN+rVV10's prefactors, which treat the adatom alone, on a held slab, as a quantum harmonic oscillator. The prefactors haven't been checked against measurements, and an error of 0.1 eV in a barrier changes a rate 49-fold at 25 °C and 5.6-fold at 400 °C.", "hopping, in the easiest direction": {"prefactor": "2.5e12, 2.5e12, 2.5e12, 2.5e12 (from vibrations of 2.2, 2.2 and 3.4 THz at the site, and 1.8 and 3.5 THz across the saddle)", "r²SCAN+rVV10": "4.8e-3, 4.3e0, 1.0e4, 7.6e5", "PBEsol": "2.7e-4, 4.3e-1, 2.0e3, 2.1e5", "RPBE": "2.1e-1, 8.9e1, 8.8e4, 4.0e6", "fastest_over_slowest": "7.8e2, 2.0e2, 44, 19"}, "exchange with a surface atom": {"prefactor": "2.5e12, 2.5e12, 2.5e12, 2.5e12 (assumed to be that for hopping in the easiest direction, so these rates may be tenfold off or more)", "r²SCAN+rVV10": "1.7e-2, 1.2e1, 2.1e4, 1.3e6", "PBEsol": "4.9e-1, 1.8e2, 1.4e5, 5.9e6", "RPBE": "4.8e3, 2.7e5, 2.7e7, 3.4e8", "fastest_over_slowest": "2.8e5, 2.2e4, 1.3e3, 2.6e2"}}, "routes_in_r²SCAN+rVV10": {"barrier for hopping, in the easiest direction": "Routes of this height span the whole plane. On the corrected potential one of them has 2 moves, of 2.9 and 2.9 Å, and advances by (-2.5, 4.4) Å.", "barrier for exchange with a surface atom": "On the corrected potential the Cu atom that is pushed out ends 2.8 Å from where the adatom was."}, "sites_and_saddles_in_r²SCAN+rVV10": {"lowest site": {"place": "an fcc hollow (above no atom of the second layer)", "nearest_neighbours_A": "3 Cu at 2.50", "height_over_the_clean_slab's_outermost_atom_A": 1.29, "most_displaced_atom_of_the_slab": "Mg, by 0.12 Å", "adatom's_Bader_charge_e": -0.34, "adatom's_Hirshfeld_moment_muB": 3.38, "cell's_moment_muB": 4.07, "change_in_the_work_function_eV": -0.09, "atoms_around_the_adatom_A": "W 0.00 0.00 0.00; Cu -1.32 -0.76 -1.98; Cu 0.00 1.52 -1.98; Cu 1.32 -0.76 -1.98; Mg 0.00 -2.89 -1.17; Mg 2.50 1.44 -1.18; Mg -2.50 1.45 -1.18"}, "saddle of the hop": {"energy_over_the_lowest_site_eV": 0.871, "place": "the site atop an atom", "nearest_neighbours_A": "1 Cu at 2.36", "height_over_the_clean_slab's_outermost_atom_A": 1.41, "most_displaced_atom_of_the_slab": "Cu, by 0.24 Å", "adatom's_Bader_charge_e": -0.33, "adatom's_Hirshfeld_moment_muB": 3.9, "cell's_moment_muB": 4.54, "change_in_the_work_function_eV": -0.05, "adatom's_rough_share_of_the_motion_along_the_path": 0.93, "atoms_around_the_adatom_A": "W 0.00 0.00 0.00; Cu 0.00 -0.01 -2.36; Mg 2.58 0.00 -1.36; Mg -2.59 0.00 -1.36; Cu 1.25 2.14 -2.02; Cu -1.25 2.13 -2.02; Cu 1.27 -2.15 -2.02; Cu -1.27 -2.15 -2.02"}, "saddle of the exchange": {"energy_over_the_lowest_site_eV": 0.838, "nearest_neighbours_A": "3 Cu at 2.43, 2 Mg at 2.79", "height_over_the_clean_slab's_outermost_atom_A": 0.69, "most_displaced_atom_of_the_slab": "Cu, by 2.40 Å, with its neighbours 2 Cu at 2.34, 1 W at 2.43 Å", "adatom's_Bader_charge_e": -0.29, "adatom's_Hirshfeld_moment_muB": 2.83, "cell's_moment_muB": 3.62, "change_in_the_work_function_eV": 0.23, "adatom's_rough_share_of_the_motion_along_the_path": 0.72, "atoms_around_the_adatom_A": "W 0.00 0.00 0.00; Cu 1.91 -0.49 -1.42; Cu 0.53 1.90 -1.42; Cu -2.07 -1.19 0.46; Mg -2.06 1.75 -0.68; Mg 0.49 -2.66 -0.68; Mg 2.97 1.71 -0.57; Cu -0.75 1.01 -3.31; Cu 0.49 -1.16 -3.31; Cu -1.99 -2.63 -1.39; Cu -3.27 -0.41 -1.39; Cu 1.78 1.02 -3.37; Cu -1.98 -1.14 -3.38"}, "end of the exchange": {"energy_over_the_lowest_site_eV": -1.547, "place": "in the place of the atom that it pushed out", "nearest_neighbours_A": "1 Cu at 2.41, 2 Cu at 2.48, 2 Cu at 2.51, 1 Cu at 2.53, 2 Cu at 2.58, 2 Mg at 2.83", "height_over_the_clean_slab's_outermost_atom_A": -0.68, "most_displaced_atom_of_the_slab": "Cu, by 2.40 Å, with its neighbours 1 W at 2.41, 2 Cu at 2.44 Å", "adatom's_Bader_charge_e": 0.0, "adatom's_Hirshfeld_moment_muB": 0.0, "change_in_the_work_function_eV": -0.15, "atoms_around_the_adatom_A": "W 0.00 0.00 0.00; Cu -1.24 -0.72 1.94; Cu 2.48 -0.13 0.04; Cu 1.12 2.21 0.04; Cu 1.24 -0.79 -2.04; Cu -0.06 1.47 -2.04; Cu -1.31 -0.75 -2.03; Cu -1.24 -2.26 0.04; Cu -2.58 0.06 0.04; Mg -1.36 2.22 1.09; Mg 1.24 -2.29 1.09; Cu 2.47 1.43 -1.95; Cu -0.02 -2.92 -1.99; Cu -2.54 1.44 -1.99"}, "other site 1": {"energy_over_the_lowest_site_eV": 0.053, "place": "an hcp hollow (above an atom of the second layer)", "nearest_neighbours_A": "3 Cu at 2.50", "height_over_the_clean_slab's_outermost_atom_A": 1.31, "most_displaced_atom_of_the_slab": "Mg, by 0.12 Å", "adatom's_Bader_charge_e": -0.34, "adatom's_Hirshfeld_moment_muB": 3.43, "cell's_moment_muB": 4.16, "change_in_the_work_function_eV": -0.11, "atoms_around_the_adatom_A": "W 0.00 0.00 0.00; Cu -1.31 0.76 -1.99; Cu 0.00 -1.51 -1.99; Cu 1.31 0.76 -1.99; Mg -2.50 -1.45 -1.19; Mg 0.00 2.89 -1.19; Mg 2.51 -1.45 -1.19; Cu 0.00 0.00 -4.01"}}, "clean_surface": {"work_function_eV": {"r²SCAN+rVV10": 3.97, "PBEsol": 3.96, "RPBE": 3.83}}, "free_atom": {"moment_muB": {"r²SCAN+rVV10": 6.0, "PBEsol": 6.0, "RPBE": 6.0}, "note": "Each is that method's lowest state, while the real atom has 4 unpaired electrons (by ASE's table)."}, "notes_on_the_results": {"doubts": ["The methods give the adatom unlike spins at its lowest site, with 3.4 μB in r²SCAN+rVV10, 2.3 μB in PBEsol and 3.0 μB in RPBE."]}, "run_times": ["r²SCAN+rVV10 relaxation of a bulk metal in our DFT code (1 atoms): 8 s on 8 vCPUs (AMD EPYC).", "r²SCAN+rVV10 relaxation of a clean slab in our DFT code (64 atoms): 278 s on 16 vCPUs (AMD EPYC).", "search for sites and paths on the learned potential PET-MAD-S v1.6.0 (65 atoms): 426 s on 8 vCPUs (AMD EPYC).", "r²SCAN+rVV10 single points that steer the search in our DFT code, 8 runs (65 atoms): 11 to 22 s each on one H100.", "search for sites and paths on the learned potential PET-OMat-S v1.0.0, corrected to the DFT points so far, 5 runs (65 atoms): 210 to 301 s each on 8 vCPUs (AMD EPYC).", "r²SCAN+rVV10 points that settle a minimum, and its search for lower states, in our DFT code, 3 runs (65 atoms): 44 to 52 s each on one H100.", "r²SCAN+rVV10 points that settle a saddle, and its search for lower states, in our DFT code, 5 runs (65 atoms): 38 to 52 s each on one H100.", "r²SCAN+rVV10 single point of a clean slab, with the search for lower states, in our DFT code (64 atoms): 531 s on 16 vCPUs (Intel Xeon).", "r²SCAN+rVV10 states of a free atom in our DFT code (1 atoms): 31 s on 8 vCPUs (AMD EPYC).", "r²SCAN+rVV10 single points for the adatom's vibrations in our DFT code, 2 runs (65 atoms): 30 to 40 s each on one H100.", "PBEsol relaxation of a bulk metal in our DFT code (1 atoms): 7 s on 8 vCPUs (AMD EPYC).", "PBEsol relaxation of a clean slab in our DFT code, 2 runs (64 atoms): 27 to 180 s each on 16 vCPUs (AMD EPYC, Intel Xeon).", "PBEsol single point of a clean slab, with the search for lower states, in our DFT code (64 atoms): 233 s on 16 vCPUs (AMD EPYC).", "PBEsol states of a free atom in our DFT code (1 atoms): 13 s on 8 vCPUs (AMD EPYC).", "PBEsol points that settle a minimum, and its search for lower states, in our DFT code, 2 runs (65 atoms): 33 to 47 s each on one H100.", "PBEsol points that settle a saddle, and its search for lower states, in our DFT code, 3 runs (65 atoms): 37 to 45 s each on one H100.", "RPBE relaxation of a bulk metal in our DFT code (1 atoms): 6 s on 8 vCPUs (AMD EPYC).", "RPBE relaxation of a clean slab in our DFT code, 2 runs (64 atoms): 39 to 276 s each on 16 vCPUs (AMD EPYC).", "RPBE single point of a clean slab, with the search for lower states, in our DFT code (64 atoms): 265 s on 16 vCPUs (AMD EPYC).", "RPBE states of a free atom in our DFT code (1 atoms): 13 s on 8 vCPUs (AMD EPYC).", "RPBE points that settle a minimum, and its search for lower states, in our DFT code, 2 runs (65 atoms): 29 to 30 s each on one H100.", "RPBE points that settle a saddle, and its search for lower states, in our DFT code, 3 runs (65 atoms): 29 to 38 s each on one H100."]}